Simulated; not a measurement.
{"material": "amorphous SiO₂/largely crystalline HfO₂ with an oxide layer of 75% Nb and 25% Sn", "family": "dipole layers between amorphous silica and largely crystalline hafnia", "design": {"dopant": "Nb", "codopant": "Sn", "share": 25}, "added_cations_1e14_per_cm2": {"Nb": 5.44, "Sn": 1.81}, "method": "Learned potentials made this structure. NEP89 quenched the two films, and PET-MAD relaxed them, and then, with every mass set to 25 u, melted the middle of the stack at 5000 K, held it at 3200 K for 4.5 ps, cooled it to 1400 K in 9 ps and then to 100 K, and relaxed it. r²SCAN at 500 eV (PAW, Γ point, dipole correction) then relaxed it for up to 12 steps, towards 0.12 eV/Å. Atoms tagged 0 stayed where the potentials put them, and those tagged 2 moved as one body. The undoped stacks' and crystalline oxides' values were calculated beforehand in the DFT code, with the same PAW files. A threshold shift is the vacuum step of a blank, which is the same stack with a layer of HfO₂, less this stack's.", "check_against_measurements": "This method missed its check: for six elements, differences between mean shifts were 0.32 V off, where 0.25 was allowed and predicting no change gives 0.44. That supports a large change's direction, and not its size. The other quantities are unchecked. No measured shift was compared for Nb. No measured shift was compared for Sn.", "limits": "There is no silicon channel, gate metal or fixed charge, and the layer was put at the interface by hand. The potentials have no explicit long-range electrostatics. PET-MAD's energies favour large dipoles more than r²SCAN's do, so it probably exaggerates differences between layers. The slab's free faces can set its gap. The melt's height is fixed by an assumed volume for each oxide, which the added thickness mostly repeats.", "note": "This is one small glass. Its step scatters from glass to glass by 0.6 to 1.2 V, depending on the layer, so only the mean of many is a prediction. A state's shares are as the DFT code divides it among the atoms, and another division would give other shares.", "zero_of_the_shifts": "The blank only adds HfO₂ to HfO₂, which should shift nothing, yet its vacuum step lies 0.26 ± 0.05 V from that of the stack with no layer, for an unknown cause. So the zero of these shifts is unsure by about that much, and those from the blank were mostly more negative than the measured ones. This layer's mean shift is negative from the blank and positive from the stack with no layer, so the calculation doesn't show which way it moves a threshold.", "threshold_shift_of_all_cells_V": {"mean": -0.261, "standard_error": 0.077, "cells": 123, "mean_from_the_stack_with_no_layer": 0.012}, "r2SCAN": {"vacuum_step_hafnia_less_silica_eV": -1.923, "slab_gap_eV": 3.26, "highest_filled_state_shares": {"O": 0.94, "Si": 0.0, "Hf": 0.05, "Nb": 0.0, "Sn": 0.0}, "lowest_empty_state_shares": {"O": 0.36, "Si": 0.01, "Hf": 0.03, "Nb": 0.49, "Sn": 0.1}, "threshold_shift_V": 0.278, "largest_force_left_eV_per_angstrom": 0.047, "dopants": {"Nb": {"effective_coordination_number": 4.73, "oxygen_bond_angstrom": 1.921, "share_of_its_oxygens_on_Si": 0.2, "share_of_its_oxygens_on_Hf": 0.64}, "Sn": {"effective_coordination_number": 4.26, "oxygen_bond_angstrom": 1.998, "share_of_its_oxygens_on_Si": 0.38, "share_of_its_oxygens_on_Hf": 0.5}}, "Si_O_Si_bridges": 43, "oxygens_on_one_Si": 10, "O_O_bonds": 0}, "structure_from_the_learned_potentials": {"cell_angstrom": [10.5, 10.5, 29.0], "elements": "O Si Si O O Si Si O O Si O O Si O O O O O Si O O O O O O O O O Si O O Si O O O Si Si O O O Si O O O Si O O Si O O Si Si Si O Si O O O O Si O O Si Si Si O Si Si O O O O O O Hf O Hf Hf O O O O Hf Hf O Hf O O O O O O Hf Hf O O Hf Hf O O Hf O O Hf Hf O O O O Hf Hf O O Hf O O Hf O O O O O Hf O O Hf O Hf O Hf O O O O Hf O O O Hf O O O O Hf O Nb Nb O O O Sn O O Nb O O Nb Nb O O Sn O O O O Nb O O O O O", "tags": "011101000001011010001111010101010000000011110111101000111001010111011001112211222121221112221211221122122221111211211122121212111222221211221121111111111111111111111111111", "positions_angstrom": [[0.079, 10.281, 7.374], [8.082, 2.989, 11.447], [5.643, 5.894, 9.919], [1.094, 3.702, 9.546], [1.404, 2.57, 7.17], [6.967, 3.222, 8.842], [5.028, 10.358, 6.738], [2.867, 2.865, 5.06], [10.083, 4.404, 7.393], [9.795, 4.608, 5.782], [2.537, 8.238, 8.142], [8.315, 3.225, 9.83], [1.362, 2.436, 5.548], [8.532, 8.237, 11.113], [4.452, 0.72, 10.788], [9.0, 10.304, 5.214], [6.474, 7.308, 9.669], [5.268, 10.115, 8.317], [1.043, 3.939, 7.97], [8.203, 4.44, 5.431], [8.436, 9.193, 8.756], [2.785, 7.447, 12.355], [0.483, 2.277, 11.615], [0.358, 8.784, 9.801], [4.459, 1.349, 6.434], [4.577, 2.399, 13.1], [0.972, 0.906, 5.158], [0.25, 7.37, 12.073], [0.024, 10.211, 5.736], [7.551, 2.255, 15.018], [4.045, 9.175, 6.205], [3.728, 1.522, 12.011], [6.815, 3.069, 7.214], [0.403, 8.743, 5.215], [2.076, 5.134, 7.575], [9.358, 0.05, 8.426], [3.682, 5.298, 7.797], [0.218, 3.483, 5.021], [10.279, 6.094, 5.332], [7.656, 1.917, 5.095], [1.6, 6.568, 11.596], [0.05, 10.224, 16.1], [5.399, 5.662, 11.505], [2.858, 0.351, 12.732], [0.621, 7.326, 5.955], [4.13, 5.646, 9.318], [2.929, 2.763, 11.269], [5.612, 0.434, 9.706], [6.592, 9.878, 10.446], [2.228, 7.192, 5.744], [10.101, 8.606, 11.254], [4.264, 2.882, 5.906], [7.805, 0.562, 5.96], [8.265, 0.832, 7.505], [10.004, 1.022, 11.286], [6.167, 1.901, 9.333], [6.438, 4.715, 9.154], [6.435, 10.212, 5.956], [4.238, 3.925, 7.163], [1.084, 8.953, 16.241], [4.31, 6.599, 7.043], [1.584, 6.63, 9.953], [3.308, 7.849, 6.753], [1.484, 3.461, 11.093], [1.158, 7.746, 8.836], [9.925, 0.863, 9.669], [7.058, 3.302, 5.643], [7.463, 8.606, 9.942], [1.515, 4.932, 11.851], [5.545, 3.432, 5.026], [0.199, 7.421, 7.54], [8.516, 1.445, 11.778], [1.71, 7.458, 19.855], [6.908, 0.145, 19.83], [4.145, 3.712, 22.453], [0.263, 3.715, 23.927], [5.689, 8.892, 19.836], [10.02, 5.783, 16.233], [5.56, 5.467, 21.97], [3.031, 5.462, 22.165], [2.705, 0.211, 23.976], [9.465, 8.921, 18.412], [6.809, 1.961, 23.553], [0.396, 5.478, 19.869], [8.282, 5.463, 22.165], [6.81, 8.961, 23.553], [10.166, 3.456, 16.261], [4.369, 3.753, 20.308], [1.729, 3.056, 19.393], [7.954, 7.211, 23.977], [5.514, 3.715, 23.925], [5.558, 1.965, 21.968], [3.299, 3.784, 18.489], [1.56, 8.96, 23.555], [4.791, 0.384, 16.571], [9.841, 3.748, 20.326], [1.56, 5.461, 23.556], [4.146, 7.212, 22.454], [6.3, 4.832, 14.138], [2.217, 9.145, 15.116], [1.559, 1.961, 23.553], [0.264, 0.215, 23.926], [7.082, 1.881, 18.034], [9.397, 3.712, 22.453], [9.396, 7.214, 22.453], [0.263, 7.217, 23.929], [0.309, 1.966, 21.97], [9.803, 1.401, 18.025], [9.617, 0.183, 20.344], [8.278, 7.148, 18.583], [5.908, 5.338, 19.876], [3.032, 8.961, 22.165], [0.326, 7.57, 16.119], [8.16, 10.482, 18.221], [7.955, 0.211, 23.976], [2.064, 1.4, 17.036], [6.773, 5.568, 16.113], [5.777, 3.637, 16.427], [2.704, 7.209, 23.978], [3.031, 1.964, 22.164], [9.674, 7.15, 20.3], [8.281, 8.963, 22.165], [3.256, 0.21, 18.361], [2.706, 3.711, 23.979], [1.633, 0.289, 19.656], [9.395, 0.213, 22.452], [4.355, 0.126, 20.199], [5.857, 2.009, 19.889], [4.27, 8.851, 18.235], [4.145, 0.213, 22.452], [5.513, 0.216, 23.926], [0.311, 5.467, 21.971], [8.282, 1.963, 22.163], [5.513, 7.215, 23.929], [0.45, 9.095, 19.771], [0.31, 8.965, 21.969], [2.998, 6.832, 16.624], [6.872, 8.737, 18.093], [6.81, 5.461, 23.555], [5.56, 8.965, 21.97], [4.315, 7.279, 20.261], [6.893, 3.633, 20.112], [7.956, 3.711, 23.978], [0.206, 1.932, 19.868], [1.055, 5.328, 14.902], [9.048, 3.164, 14.447], [6.165, 1.842, 16.439], [1.769, 9.062, 17.776], [7.025, 5.522, 18.158], [10.349, 10.072, 11.937], [3.264, 9.071, 13.481], [3.72, 5.097, 13.81], [3.0, 3.916, 16.456], [0.372, 1.594, 16.375], [1.984, 5.436, 18.611], [6.904, 7.188, 20.13], [2.799, 5.377, 15.393], [3.134, 7.106, 18.576], [5.634, 7.125, 15.971], [8.305, 6.911, 16.511], [5.742, 9.084, 16.128], [6.555, 3.301, 11.758], [5.058, 9.214, 14.221], [8.94, 3.78, 12.623], [4.405, 2.023, 18.39], [5.252, 4.266, 12.831], [10.396, 1.826, 14.467], [4.423, 5.571, 18.434], [8.565, 4.93, 15.111], [7.301, 10.466, 16.322], [9.809, 5.701, 18.221]]}, "structure_after_r2SCAN": {"cell_angstrom": [10.5, 10.5, 29.0], "elements": "O Si Si O O Si Si O O Si O O Si O O O O O Si O O O O O O O O O Si O O Si O O O Si Si O O O Si O O O Si O O Si O O Si Si Si O Si O O O O Si O O Si Si Si O Si Si O O O O O O Hf O Hf Hf O O O O Hf Hf O Hf O O O O O O Hf Hf O O Hf Hf O O Hf O O Hf Hf O O O O Hf Hf O O Hf O O Hf O O O O O Hf O O Hf O Hf O Hf O O O O Hf O O O Hf O O O O Hf O Nb Nb O O O Sn O O Nb O O Nb Nb O O Sn O O O O Nb O O O O O", "tags": "011101000001011010001111010101010000000011110111101000111001010111011001112211222121221112221211221122122221111211211122121212111222221211221121111111111111111111111111111", "positions_angstrom": [[0.079, 10.281, 7.374], [7.992, 2.897, 11.389], [5.649, 5.892, 9.901], [1.059, 3.62, 9.526], [1.404, 2.57, 7.17], [6.921, 3.208, 8.826], [5.028, 10.358, 6.738], [2.867, 2.865, 5.06], [10.083, 4.404, 7.393], [9.795, 4.608, 5.782], [2.537, 8.238, 8.142], [8.27, 3.133, 9.792], [1.362, 2.436, 5.548], [8.517, 8.207, 11.093], [4.385, 0.629, 10.736], [9.0, 10.304, 5.214], [6.445, 7.327, 9.669], [5.268, 10.115, 8.317], [1.043, 3.939, 7.97], [8.203, 4.44, 5.431], [8.441, 9.186, 8.748], [2.779, 7.31, 12.19], [0.452, 2.217, 11.634], [0.377, 8.76, 9.811], [4.459, 1.349, 6.434], [4.5, 2.206, 13.073], [0.972, 0.906, 5.158], [0.232, 7.305, 12.035], [0.024, 10.211, 5.736], [7.302, 1.928, 14.801], [4.045, 9.175, 6.205], [3.642, 1.391, 11.959], [6.815, 3.069, 7.214], [0.403, 8.743, 5.215], [2.076, 5.134, 7.575], [9.358, 0.05, 8.426], [3.682, 5.298, 7.797], [0.218, 3.483, 5.021], [10.279, 6.094, 5.332], [7.656, 1.917, 5.095], [1.541, 6.474, 11.5], [-0.095, 9.875, 15.817], [5.413, 5.572, 11.468], [2.736, 0.214, 12.625], [0.621, 7.326, 5.955], [4.131, 5.632, 9.316], [2.899, 2.701, 11.25], [5.59, 0.427, 9.692], [6.618, 9.914, 10.431], [2.228, 7.192, 5.744], [10.088, 8.559, 11.241], [4.264, 2.882, 5.906], [7.805, 0.562, 5.96], [8.265, 0.832, 7.505], [9.976, 0.959, 11.314], [6.065, 1.913, 9.294], [6.466, 4.728, 9.133], [6.435, 10.212, 5.956], [4.238, 3.925, 7.163], [0.933, 8.612, 15.983], [4.31, 6.599, 7.043], [1.513, 6.545, 9.869], [3.308, 7.849, 6.753], [1.438, 3.384, 11.067], [1.153, 7.735, 8.819], [9.907, 0.828, 9.696], [7.058, 3.302, 5.643], [7.456, 8.614, 9.928], [1.423, 4.859, 11.778], [5.545, 3.432, 5.026], [0.199, 7.421, 7.54], [8.478, 1.38, 11.794], [1.475, 7.096, 19.583], [6.645, -0.205, 19.629], [3.87, 3.337, 22.178], [-0.012, 3.34, 23.652], [5.451, 8.54, 19.586], [9.786, 5.493, 15.988], [5.285, 5.092, 21.695], [2.755, 5.087, 21.89], [2.429, -0.164, 23.701], [9.266, 8.577, 18.154], [6.533, 1.586, 23.278], [0.174, 5.07, 19.591], [8.007, 5.088, 21.89], [6.534, 8.586, 23.279], [9.971, 3.09, 16.012], [4.103, 3.396, 20.025], [1.465, 2.762, 19.133], [7.679, 6.836, 23.702], [5.238, 3.34, 23.65], [5.282, 1.59, 21.693], [3.063, 3.424, 18.186], [1.284, 8.585, 23.28], [4.618, 0.009, 16.356], [9.576, 3.373, 20.054], [1.284, 5.086, 23.281], [3.871, 6.838, 22.18], [6.066, 4.626, 14.025], [2.136, 8.821, 14.927], [1.284, 1.586, 23.278], [-0.012, -0.16, 23.652], [6.864, 1.53, 17.829], [9.121, 3.337, 22.178], [9.12, 6.839, 22.179], [-0.013, 6.842, 23.654], [0.033, 1.591, 21.695], [9.596, 1.052, 17.761], [9.345, -0.168, 20.053], [8.064, 6.823, 18.372], [5.647, 5.006, 19.621], [2.756, 8.586, 21.89], [0.154, 7.246, 15.821], [7.951, 10.16, 18.059], [7.679, -0.164, 23.701], [1.872, 1.065, 16.813], [6.536, 5.282, 15.955], [5.564, 3.306, 16.273], [2.429, 6.834, 23.703], [2.756, 1.589, 21.889], [9.437, 6.765, 20.042], [8.006, 8.588, 21.89], [3.048, -0.16, 18.107], [2.43, 3.336, 23.704], [1.387, -0.064, 19.399], [9.12, -0.162, 22.177], [4.09, -0.226, 19.947], [5.609, 1.671, 19.632], [4.033, 8.48, 18.03], [3.869, -0.162, 22.178], [5.237, -0.159, 23.651], [0.035, 5.092, 21.696], [8.006, 1.588, 21.888], [5.237, 6.84, 23.654], [0.231, 8.735, 19.51], [0.034, 8.59, 21.694], [2.777, 6.484, 16.366], [6.674, 8.425, 17.88], [6.534, 5.086, 23.28], [5.284, 8.59, 21.696], [4.079, 6.865, 19.998], [6.627, 3.298, 19.879], [7.68, 3.336, 23.703], [-0.015, 1.579, 19.599], [0.782, 4.954, 14.645], [8.834, 2.832, 14.278], [5.953, 1.526, 16.216], [1.567, 8.697, 17.533], [6.836, 5.197, 17.966], [10.32, 10.009, 11.953], [3.194, 8.917, 13.304], [3.489, 4.862, 13.558], [2.776, 3.583, 16.155], [0.18, 1.231, 16.134], [1.761, 5.079, 18.334], [6.662, 6.857, 19.905], [2.531, 5.061, 15.123], [2.905, 6.75, 18.31], [5.424, 6.87, 15.775], [8.086, 6.635, 16.287], [5.663, 8.801, 15.843], [6.442, 3.115, 11.661], [5.021, 8.995, 13.941], [8.808, 3.719, 12.557], [4.181, 1.665, 18.117], [5.092, 4.09, 12.674], [10.143, 1.46, 14.246], [4.203, 5.201, 18.132], [8.281, 4.533, 15.058], [7.169, 10.161, 16.109], [9.606, 5.366, 17.958]]}, "run_times": ["melt and quench of 2 cells with the learned potential PET-MAD, 64 runs (171 atoms): 3,361 to 6,929 s each on 4 vCPUs (AMD EPYC, Intel Xeon).", "r²SCAN relaxation, 128 runs (171 atoms): 155 to 892 s each on 16 vCPUs (AMD EPYC, Intel Xeon).", "HSE06 single point, 4 runs (171 atoms): 633 to 824 s each on 16 vCPUs (AMD EPYC, Intel Xeon)."]}